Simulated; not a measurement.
{"formula": "CsPbCo2Cl8", "space_group": "R-3", "property": "band gap", "method": {"name": "HSE06, without phonons or spin–orbit coupling", "program": "dft", "known_error": "In our tests on 44 magnetic insulators of 3d metals, HSE06 missed the measured gap, mostly an edge of absorption, by 0.7 eV on average, and was usually too wide."}, "notes": ["The least direct gap is taken within one spin.", "Spin–orbit coupling, which is left out, may narrow or close this gap.", "In our tests on 186 insulators with lead, it took 0.3 eV off the gap in the median, and up to 1.4.", "HSE06's band edges were sought on its k-mesh, at points where the ground state's bands lie at or near their edges, and where its own levels pointed to a narrower gap. So a place that symmetry doesn't fix is usually taken from those bands, and is only rough.", "HSE06 can hold up moments and open a false gap in a compound that is really a metal, as many with one d electron or a mixed valence are.", "HSE06 with spin–orbit coupling isn't set up here for magnets.", "Coordinates of k are in the reciprocal axes of the conventional cell.", "The remaining notes are on the crystal's structure and ground state.", "r²SCAN+U+rVV10 can choose the wrong magnetic order, or give one to a crystal that really has none."], "caution": "The crystal's structure or ground state is in some doubt; see the notes after the results.", "values": {"band_gap_eV": 0.13, "gap_type": "indirect", "valence_top_at": "near k = (0.65, −0.34, 0.15)", "conduction_bottom_at": "Γ", "least_direct_gap_eV": 0.18, "least_direct_gap_at": "Γ", "band_gap_with_spin_orbit_eV": null, "sizes_of_the_largest_moments_within_atomic_spheres_μB": {"Co": 2.63, "Pb": 0.14, "Cl": 0.13}}, "structure": {"cell": {"a": 6.454, "c": 27.581}, "sites": [["Cs", "3a", 0, 0, 0], ["Pb", "3b", 0, 0, 0.5], ["Co", "6c", 0, 0, 0.2512], ["Cl", "6c", 0, 0, 0.331], ["Cl", "18f", -0.0107, 0.349, 0.4426]], "relaxed_in": "r²SCAN+U+rVV10 (U = 2.3 eV on Co)", "starting_structure": "a calculated one from the Alexandria database"}, "ground_state": {"method": "r²SCAN+U+rVV10", "program": "dft", "energy_above_hull_meV_per_atom": 95, "band_gap_eV": 0.0, "band_gap_with_spin_orbit_eV": 0.0, "magnetic_order": "ferromagnetic", "kind_of_order_is_decided_in_this_method": false}, "notes_on_the_results": {"notes": ["Both edges belong to the minority spin.", "The remaining notes are on the crystal's structure and ground state.", "The magnetic order is undecided, since the lowest states are too close to rank with confidence.", "The ground state's Fermi level lies about 0.2 eV below a gap of about 2.7 eV, with 1 hole between them for every 12 atoms.", "The crystal comes out as a metal with its U, which suits insulators: a U favours moments, and an order of charges or orbitals that would open a gap can be missed."]}, "run_times": {"this_property": ["HSE06 single point with band energies, 3 runs (12 atoms, 60 k-points, spin-polarised): from 55 s (bands at 7 k-points) to 85 s (bands at 11 k-points) on 32 vCPUs (Intel Xeon), summing to 3.3 min.", "PBEsol+U single point, 2 runs (12 atoms, 12 k-points, spin-polarised): 11 to 14 s each on 4 vCPUs (Intel Xeon).", "PBEsol+U search for the lowest filling of the orbitals (12 atoms, 12 k-points, spin-polarised, light settings): 1.9 min on 4 vCPUs (Intel Xeon).", "Together these used 1.9 vCPU-hours."]}}